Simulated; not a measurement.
{"formula": "LaAl", "space_group": "Cmcm", "property": "relaxed structure and ground state", "method": {"name": "r²SCAN", "program": "dft", "in_general": "The crystal is relaxed with density functional theory in a plane-wave PAW code, using r²SCAN, a meta-GGA functional, with spin. DFT starts from a learned potential's guess (PET-MAD or PET-OMat) where that lies near the starting structure, and from the starting structure too where the guess goes far. A few collinear magnetic orders are tried wherever a moment survives, and the relaxation keeps the starting symmetry unless such an order lowers it. All this is at 0 K, for perfectly ordered crystals, without zero-point energy, spin–orbit coupling, a Hubbard U or long-range dispersion forces."}, "values": {"volume_Å3_per_atom": 26.56, "density_g_per_cm3": 5.19, "formation_energy_eV_per_atom": -0.466, "cohesive_energy_eV_per_atom": 4.23, "band_gap_eV": 0.0, "magnetic_order": "none"}, "structure": {"cell": {"a": 9.473, "b": 7.793, "c": 5.756}, "sites": [["La", "8g", 0.1769, 0.3374, 0.25], ["Al", "4a", 0, 0, 0], ["Al", "4c", 0, 0.6989, 0.25]], "relaxed_in": "r²SCAN", "starting_structure": "a calculated one from the Materials Project", "before_relaxation": {"space_group": "Cmcm", "cell": {"a": 9.471, "b": 7.795, "c": 5.742}, "sites": [["La", "8g", 0.1774, 0.3357, 0.25], ["Al", "4a", 0, 0, 0], ["Al", "4c", 0, 0.6983, 0.25]]}}, "notes_on_the_results": {"notes": ["Relaxed LaAl: space group Cmcm, 8 atoms in the primitive cell, 26.56 Å³ per atom, 5.19 g/cm³", "Neighbours: La has 8 Al at 3.25 to 3.61 Å and 5 La (1 at 3.35, 2 at 3.47 and 2 at 3.84 Å). Al1 has 4 Al (2 at 2.75 and 2 at 2.88 Å) and 8 La (4 at 3.43 and 4 at 3.61 Å) [icosahedron]. Al2 has 2 Al at 2.75 Å (63° apart) and 8 La (2 at 3.25, 2 at 3.28 and 4 at 3.34 Å).", "Formation energy: −0.466 eV per atom, from double hcp La (space group P6_3/mmc) and fcc Al (space group Fm-3m).", "Cohesive energy: 4.23 eV per atom, from free atoms. The elements' own are La 3.93, Al 3.59. The calculated values leave out spin–orbit coupling, which lowers the cohesive energy of this crystal by 0.04 eV per atom, to 4.19. That estimate has only the changes in the elements' own cohesive energies.", "Magnetism: no moments. No lower state came from starting with parallel spins.", "Band gap (r²SCAN): none, so it is a metal. The density of states at the Fermi level, averaged over about 0.1 eV, is 0.35 per eV per atom."]}, "run_times": {"this_calculation": ["r²SCAN single point, 5 runs (8 atoms): from 11 s (150 k-points, light settings) to 19 s (420 k-points) on 4 vCPUs (AMD EPYC), summing to 74 s.", "r²SCAN relaxation (8 atoms, 180 k-points, 5 steps): 7 s on 16 vCPUs (AMD EPYC).", "r²SCAN single point with band energies (8 atoms, 200 k-points, bands at 197 k-points): 8 s on 16 vCPUs (AMD EPYC).", "Together these used 8.9 vCPU-minutes."]}}